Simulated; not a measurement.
{"formula": "MnAsO4", "space_group": "Pnma", "property": "a calculation that gave no result", "of": {"calculation": "magnetocrystalline anisotropy", "settings": {"functional": "r2SCAN", "self-consistent": false}}, "method": {"name": "magnetocrystalline anisotropy, for the crystal as relaxed in r²SCAN+U (U = 1.7 eV on Mn)", "program": "dft"}, "notes": ["The remaining notes are on the crystal's structure and ground state.", "In our tests on oxides, the gap in r²SCAN with a U missed measured ones by 0.5 eV on average, and was about as often too wide as too narrow.", "r²SCAN+U can choose the wrong magnetic order, or give one to a crystal that really has none."], "caution": "The crystal's structure or ground state is in some doubt; see the notes after the results.", "structure": {"cell": {"a": 10.073, "b": 6.033, "c": 4.958}, "sites": [["Mn", "4c", 0.2197, 0.25, 0.0719], ["As", "4c", 0.4043, 0.25, 0.5899], ["O", "4c", 0.0683, 0.25, 0.8505], ["O", "4c", 0.3823, 0.25, 0.2538], ["O", "8d", 0.1727, 0.5369, 0.2505]], "relaxed_in": "r²SCAN+U (U = 1.7 eV on Mn)", "starting_structure": "a calculated one from the Alexandria database"}, "ground_state": {"method": "r²SCAN+U", "program": "dft", "energy_above_hull_meV_per_atom": 36, "magnetic_order": "antiferromagnetic"}, "notes_on_the_results": {"notes": ["The anisotropy is not settled, since spin–orbit coupling cants the spins or mixes the levels too strongly for second variation to hold. Second variation gives K = 0.196 MJ/m³, which isn't given as a value. Spin–orbit coupling is added to the collinear state by second variation. In r²SCAN the spin moments within atomic spheres are Mn ±3.23 μB. This calculation leaves out the U, so its moments and gap differ from the ground state's. Without spin–orbit coupling, and on a rough k-mesh, the gap is about 1.1 eV. The finest k-mesh has 256 points, with 167 empty bands and a smearing of 0.05 eV.", "The remaining notes are on the crystal's structure and ground state.", "The crystal lies 36 meV per atom above another structure of this formula, a measured one (COD 4344916) in space group P2_1/c.", "In rougher runs, whose k-points may differ, another magnetic order lies only 2.0 meV per Mn above the one that is given, and has a gap in r²SCAN+U that is about 0.6 eV narrower."]}, "run_times": {"this_calculation": ["r²SCAN single point with force-theorem magnetic anisotropy (24 atoms, 32 k-points, spin-polarised): 3.1 min on 4 vCPUs (Intel Xeon).", "r²SCAN single point with force-theorem magnetic anisotropy (24 atoms, 32 k-points, 256-point k-mesh for the non-self-consistent bands, spin-polarised): 3.5 min on 16 vCPUs (Intel Xeon).", "pymatgen, Ewald sums of magnetic dipoles: 2 s on 4 vCPUs (Intel Xeon).", "Together these used 69 vCPU-minutes."]}}